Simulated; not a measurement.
{"formula": "KSrVO4", "space_group": "Pnma", "property": "refractive index and optical absorption", "method": {"name": "r²SCAN by independent particles, moved to HSE06's gap, without excitons, local fields, phonons or spin–orbit coupling", "program": "dft", "known_error": "In our tests on 54 crystals with direct gaps over 1.2 eV, it missed the refractive index measured below the gap by 3% on average, while Abbe numbers were about a quarter too high, and absorption near the edge was often only half the measured."}, "notes": ["The onsets share the error of HSE06's gap. In our tests on 35 oxides of early transition metals to which it gave over 4 eV, HSE06's gap was always wider than the measured one, mostly an edge of absorption, by 1.0 eV on average.", "Coordinates of k are in the reciprocal axes of the conventional cell.", "The remaining notes are on the crystal's structure and ground state.", "In a chromate or an alkali metal's vanadate, the gap in r²SCAN can be too wide, as four were by 15 to 23% in our tests."], "structure": {"cell": {"a": 7.437, "b": 5.815, "c": 9.974}, "sites": [["K", "4c", 0.1531, 0.25, 0.0782], ["Sr", "4c", -0.0007, 0.25, 0.699], ["V", "4c", 0.2234, 0.25, 0.4168], ["O", "4c", 0.3173, 0.25, 0.5742], ["O", "4c", 0.4977, 0.25, 0.0636], ["O", "8d", 0.213, 0.5076, 0.831]], "relaxed_in": "r²SCAN", "starting_structure": "a measured one from the Crystallography Open Database"}, "values": {"refractive_index_at_long_wavelengths": 1.84, "electronic_permittivity": 3.4, "refractive_index_at_589_nm": 1.88, "refractive_index_at_589_nm_by_polarisation": {"along a": 1.89, "along b": 1.87, "along c": 1.88}, "birefringence_at_long_wavelengths": 0.014, "birefringence_at_589_nm": 0.014, "abbe_number": 33, "onset_of_direct_absorption_at_1_per_μm_eV": 5.52, "onset_above_band_gap_eV": 0.0, "onset_of_direct_absorption_at_10_per_μm_eV": 5.65, "direct_absorption_at_589_nm_per_μm": 0, "efficiency_of_an_ideal_solar_cell_0.5_μm_thick_by_direct_absorption_percent": 0.0}, "ground_state": {"method": "r²SCAN", "program": "dft", "energy_above_hull_meV_per_atom": 0, "magnetic_order": "none"}, "notes_on_the_results": {"notes": ["Every transition is moved up by 1.24 eV, which makes the least direct gap 5.52 eV, as in HSE06. That is also its band gap.", "The transition across r²SCAN's least direct gap, at a point near k = (0.17, 0, 0), is weak: its Kane energy 2|p|²/m is 0.40 eV, as a mean over polarisations (0.00 along a, 1.2 along b and 0.00 along c). The first transition at that point whose mean Kane energy is 1 eV or more lies 0.16 eV higher.", "Some polarisation reaches 1 per μm at 5.52 eV, and at 5.61 eV all of them do, a spread of 0.09 eV. By axis, it is first reached at 5.58 eV along a, 5.52 eV along b and 5.61 eV along c.", "Up to 13 eV, the mean ε₂, smoothed, has peaks of 4.9 at 6.1 eV, 4.3 at 7.6 eV, 5.1 at 8.4 eV and 4.2 at 9.8 eV."]}, "run_times": {"this_property": ["HSE06 single point with band energies (28 atoms, 18 k-points, bands at 10 k-points): 33 s on 16 vCPUs (AMD EPYC).", "r²SCAN single point with independent-particle optics, 2 runs (28 atoms, 54 k-points): 66 s (1 k-point for the optics, 91 empty bands) and 18 min (130 empty bands) on 4 vCPUs (AMD EPYC).", "Together these used 84 vCPU-minutes."]}}